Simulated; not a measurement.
{"formula": "Mg2ZnO3", "space_group": "P-3m1", "property": "point defect", "of": {"defect": "O vacancy", "site": ["O", "2d", "1/3", "2/3", 0.8283]}, "method": {"name": "HSE06 supercell at one k-point, with the atoms held where r²SCAN left them after a search in PBEsol, and corrected for its size", "program": "VASP 6.6.1, with our DFT code for the band gap and the permittivities, and pydefect 0.10.1 for the correction", "known_error": "Seven anion vacancies' levels were 0.5 eV from measured ones on average."}, "notes": ["The remaining notes are on the crystal's structure and ground state.", "The gap in r²SCAN is typically 20 to 30% too narrow, by our tests."], "caution": "Some of these results are doubtful; see the notes after them.", "structure": {"cell": {"a": 2.991, "c": 7.307}, "sites": [["Mg", "2d", "1/3", "2/3", 0.3341], ["Zn", "1a", 0, 0, 0], ["O", "1b", 0, 0, 0.5], ["O", "2d", "1/3", "2/3", 0.8283]], "relaxed_in": "r²SCAN", "starting_structure": "a calculated one from the Materials Project"}, "values": {"host_band_gap_eV": 4.97, "stable_charges": [2, 1, 0], "further_charges_may_be_stable": true, "transition_levels": [{"charges": "+2/+1", "above_valence_band_eV": 2.6, "below_conduction_band_eV": 2.37}, {"charges": "+1/0", "above_valence_band_eV": 2.89, "below_conduction_band_eV": 2.08}]}, "ground_state": {"method": "r²SCAN", "program": "our DFT code", "energy_above_hull_meV_per_atom": 34, "magnetic_order": "none"}, "notes_on_the_results": {"notes": ["Charges from +2 to 0 were calculated, in a supercell of 96 atoms whose images lie 10.4 Å apart. There, at one mean-value k-point, away from Γ, VASP relaxed seven defect structures with PBEsol, and then, with r²SCAN, the best at each charge that the defect held. A relaxation stops, often at its first step in the second functional, once it is predicted to gain under 4 meV more in the first or 8 meV in the second, and that gain is counted. One that runs out of steps may have up to 50 meV left. The size correction (after Kumagai and Oba) uses a static permittivity of 12.3 to 14.2 by axis. Of two sites it is on the one that is lowest at a charge of +2, by 0.98 eV in PBEsol. Its other charges were started only there, and on another site its levels may differ.", "VASP then ran HSE06 on three of the defect's structures and on the perfect cell, with the atoms held. Those are the states that were stable in r²SCAN or might become so, and the hybrid hasn't tested any other charge. The valence-band top is the perfect cell's highest level, moved by r²SCAN's step from its k-point to the true top, and the gap of 5.0 eV is HSE06's by our DFT code.", "As the Fermi level rises through the gap, the defect's charge goes from +2 to +1, then 0. (+2/+1) lies 2.60 eV above the valence-band top and 2.37 eV below the conduction-band bottom. (+1/0) lies 2.89 eV above the valence-band top and 2.08 eV below the conduction-band bottom. No negative state was found to be stable in the gap.", "Counting from the valence-band top, the study from r²SCAN's energies, in the same gap, has (+2/+1) at 2.66 eV; (+1/0) at 2.97 eV.", "At a charge of +2, its 3 nearest Mg (at first 2.10 Å away) move about 0.2 Å outwards, and its 3 nearest Zn (at first 2.13 Å away) move about 0.15 Å outwards. At a charge of +1, with one unpaired electron, its 3 nearest Mg (at first 2.10 Å away) move about 0.1 Å outwards, and its 3 nearest Zn (at first 2.13 Å away) move about 0.05 Å outwards. At a charge of 0, its 3 nearest Mg (at first 2.10 Å away) move about 0.1 Å outwards, and its 3 nearest Zn (at first 2.13 Å away) move about 0.2 Å inwards.", "No run was made at a negative charge, since the search stops where PBEsol shows no level of the defect's own for more electrons, so such a state isn't ruled out.", "HSE06 often makes so wide a gap too narrow, by a few tenths of an eV or, in the widest, by over 2 eV, so levels may lie further from one edge or both than is given, and one just inside the true gap may be missed.", "The remaining notes are on the crystal's structure and ground state.", "Learned potentials relaxed some other structures of this formula and put them higher, and DFT didn't calculate them, so one may still be lower."]}, "run_times": {"this_property": ["Our DFT code, r²SCAN single point (6 atoms, 243 k-points): 3 s on 4 vCPUs (AMD EPYC 9R45).", "Our DFT code, HSE06 single point with band energies (6 atoms, 147 k-points, bands at 3 k-points): 15 s on 16 vCPUs (AMD EPYC).", "Our DFT code, r²SCAN single point with band energies (6 atoms, 400 k-points, bands at 4 k-points): 3 s on 4 vCPUs (AMD EPYC 9R45).", "Our DFT code, r²SCAN DFPT Γ-point phonons, permittivity and Born charges with their ground state (6 atoms, 243 k-points, further k-points of its own for the field's response): 12 s on 4 vCPUs (AMD EPYC 9R45).", "pydefect, finite-size charge corrections, 9 runs: 2 to 3 s each on 4 vCPUs, summing to 22 s.", "Its runs, timed or not, include those on the perfect crystal, and the semilocal search for the defect's structures."]}}